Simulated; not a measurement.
{"formula": "LaEuIr2B2N2", "space_group": "P4mm", "property": "magnetic ground state among collinear orders", "method": {"name": "r²SCAN", "program": "dft", "known_error": "On compounds whose moments are Eu's in our tests, it told rightly whether a magnet has a net moment or is an antiferromagnet in 40 of 65, gave a net moment to 25 of the 51 antiferromagnets, and gave moments to all 6 that have no magnetic order. Its competing phases and elements may have used any of our builds. Put on one zero, their energies agreed within 0.13 meV per atom in nine of ten, but about one magnetic run in fifty ended in another state."}, "notes": ["The moments are spins alone, and a site's is that within a sphere whose radius is about 0.4 of its atom's shortest bond.", "A label such as N1 counts that element's sites, in the structure's order.", "The values with spin–orbit coupling rest on a further run, with no atom moved and the spins started along c. All the others leave it out.", "The polarisation is averaged over about 0.1 eV.", "Eu's filled 4f levels lie too high, and can add states of one spin at the Fermi level, so the polarisation may be far too large.", "r²SCAN puts Eu's filled 4f levels too high, which narrows the gap of a compound of divalent Eu or closes it, and its volume can be 5% too small. It also binds trivalent Eu too weakly, by about 0.6 eV for each Eu atom beyond its usual error, in our test against measurement.", "r²SCAN can choose the wrong magnetic order in a metal."], "caution": "Some of these results are doubtful; see the notes after them.", "structure": {"cell": {"a": 3.823, "c": 7.636}, "sites": [["La", "1a", 0, 0, 0], ["Eu", "1b", 0.5, 0.5, 0.3326], ["Ir", "2c", 0.5, 0, 0.6654], ["B", "1a", 0, 0, 0.5157], ["B", "1b", 0.5, 0.5, 0.8159], ["N", "1a", 0, 0, 0.3249], ["N", "1b", 0.5, 0.5, 0.0091]], "relaxed_in": "r²SCAN", "starting_structure": "a calculated one from the Open Quantum Materials Database"}, "values": {"magnetic_order": "ferromagnetic", "kind_of_order_is_decided_in_this_method": false, "net_moment_μB_per_formula_unit": 6.7, "magnetisation_T": 0.7, "site_moments_μB": {"Eu": 6.45, "N1": -0.05}, "spin_polarisation_at_fermi_level_percent": 66, "with_spin_orbit": {"sizes_of_spin_moments_μB": {"Eu": 6.4}, "net_spin_moment_μB_per_formula_unit": 6.59}, "without_it_on_the_same_k_points": {"sizes_of_spin_moments_μB": {"Eu": 6.45}, "net_spin_moment_μB_per_formula_unit": 6.7}, "list_of_orders": [{"order": "parallel spins", "energy_meV_per_magnetic_atom": 0}, {"order": "spins opposed in half of the Eu–Eu pairs at 3.82 Å, all at 5.41 Å and none at 7.64 Å", "energy_meV_per_magnetic_atom": 1.1}, {"order": "spins opposed in half of the Eu–Eu pairs at 3.82 Å, all at 5.41 Å and all at 7.64 Å", "energy_meV_per_magnetic_atom": 4.7}, {"order": "spins opposed in none of the Eu–Eu pairs at 3.82 Å, none at 5.41 Å and all at 7.64 Å", "energy_meV_per_magnetic_atom": 6.0}]}, "ground_state": {"method": "r²SCAN", "program": "dft", "energy_above_hull_meV_per_atom": 0}, "notes_on_the_results": {"notes": ["By their coarse meshes of k-points, the list's energies can be several meV off.", "The magnetic order is undecided, since the lowest states are too close to rank with confidence. One of them has opposed spins and no net moment, and the values are for another. The pairs that N bridges at over 140° are Eu–N–Eu at 5.41 Å (177°).", "This is the lowest state found from seven collinear starts. The list's distances and energies, per Eu, are from rougher runs with fewer k-points, on the structure relaxed from parallel spins. With the full k-points, and relaxed only where that promised a gain, the best other state lies 1.6 meV per Eu higher. The list leaves out further states, from +8.5 up."]}}